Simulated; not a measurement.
{"material": "amorphous Ca₀.₈Nb₀.₂O₁.₁₁N₀.₁₂ on 4H-SiC", "family": "amorphous insulators on GaN and silicon carbide", "design": {"channel": "4H-SiC", "host": "Ca", "guest": "Nb", "share": 0.2, "nitrogen": 0.1}, "what": "one periodic stack of amorphous Ca₀.₈Nb₀.₂O₁.₁₁N₀.₁₂ and 4H-SiC(0001), with two interfaces", "formula": "Ca36Nb9C120H24N7O60Si120", "method": "Quenched from the melt with the learned potential PET-MAD, and partly relaxed in r²SCAN with the channel's inner planes held. The barriers use this stack's line-up, HSE06 edges for the channel, and dielectric-dependent PBE0 edges for the vibrating glass. The channel is two mirrored halves, whose backs are capped with hydrogen and face each other across a gap.", "check_against_measurements": {"summary": "Barriers for holes were compared with 18 photoemission values from three groups, mostly of simple oxides on GaN. A change of insulator within one group's values was 0.63 eV off, against 1.03 eV for predicting no change, but among the metal oxides alone it was hardly better than predicting no change. Barriers for electrons failed the same check (1.6 eV off, no better than no change), and oxynitrides, the interface's own dipole and the other properties are unchecked.", "properties": {"barrier for holes": {"bar": "missed, with an error in a change of 0.63 eV, where 0.5 was allowed and predicting no change gives 1.03", "least_change_taken_as_resolved": "0.65 eV"}}, "failed": {"barrier for electrons": "an error in a change of 1.63 eV, against a bar of 0.50 and 1.60 for predicting no change"}}, "known_limit": "Against 12 measured cases on GaN and SiC, ten of this method's conduction edges were within about 0.8 eV, as often high as low. MgO's was about 3 eV too low, and that of an oxide of Al and Ti 1.5 eV too high. So a change in the barrier for electrons between insulators was no better than predicting none.", "caveats": ["By our own rule, a cell is partly crystallised if its cations' strongest Bragg peak is over half a perfect crystal's. Glassy ones have 0.15 to 0.4 of it, and some lie between.", "The hybrid's gaps of these glasses can miss those of real films by about 2 eV either way. Silica's is 9.9 eV against a measured 8.9 (Afanas'ev and Stesmans, 2000), and MgO's barriers on GaN are 2.3 eV for holes and 0.1 for electrons, against a measured 1.2 and 2.8 (Supardan and colleagues, 2019)."], "quench_ps": 13.8, "partly_crystallised": false, "strongest_bragg_peak_of_the_cations": 0.249, "barriers_ev": {"electrons": -1.147, "holes": 2.926}, "r2scan_gap_at_one_k_point_ev": 0.048, "largest_force_left_ev_angstrom": 0.091, "structure_from_learned_potential": {"lattice_angstrom": [[9.228, 5.328, 0.0], [-9.228, 5.328, 0.0], [0.0, 0.0, 55.264]], "sites_fractional": [["Si", 0.0008, 0.507, 0.4954], ["Si", 0.1742, 0.8369, 0.4961], ["Si", 0.0026, 0.9944, 0.4976], ["Si", 0.1439, 0.32, 0.4958], ["Si", 0.327, 0.6598, 0.4971], ["Si", 0.3352, 0.1727, 0.4959], ["Si", 0.4991, 0.4989, 0.4967], ["Si", 0.6661, 0.8355, 0.4971], ["Si", 0.5102, 0.0054, 0.4961], ["Si", 0.6734, 0.3378, 0.4955], ["Si", 0.8312, 0.6666, 0.495], ["Si", 0.8713, 0.1835, 0.4971], ["C", 0.1694, 0.67, 0.4842], ["C", 0.3404, 0.0061, 0.4849], ["C", 0.1642, 0.1634, 0.4846], ["C", 0.3274, 0.4919, 0.4863], ["C", 0.4982, 0.8311, 0.4854], ["C", 0.5036, 0.336, 0.4845], ["C", 0.6639, 0.6682, 0.4847], ["C", 0.838, 0.0009, 0.486], ["C", 0.6806, 0.1717, 0.486], ["C", 0.8344, 0.5038, 0.4836], ["C", 0.0028, 0.8317, 0.4847], ["C", 0.0035, 0.347, 0.4813], ["Si", 0.1672, 0.6671, 0.4504], ["Si", 0.3345, 0.001, 0.4507], ["Si", 0.1659, 0.1658, 0.4506], ["Si", 0.3316, 0.4979, 0.4511], ["Si", 0.4992, 0.8325, 0.4509], ["Si", 0.5005, 0.3339, 0.4504], ["Si", 0.6657, 0.6668, 0.4505], ["Si", 0.834, 0.0004, 0.4511], ["Si", 0.6704, 0.1677, 0.4511], ["Si", 0.8336, 0.5005, 0.45], ["Si", 0.0007, 0.8333, 0.4506], ["Si", 0.9999, 0.3353, 0.4489], ["C", 0.1667, 0.5, 0.439], ["C", 0.3333, 0.8333, 0.439], ["C", 0.1667, 1.0, 0.439], ["C", 0.3333, 0.3333, 0.439], ["C", 0.5, 0.6667, 0.439], ["C", 0.5, 0.1667, 0.439], ["C", 0.6667, 0.5, 0.439], ["C", 0.8333, 0.8333, 0.439], ["C", 0.6667, 1.0, 0.439], ["C", 0.8333, 0.3333, 0.439], ["C", 0.0, 0.6667, 0.439], ["C", 0.0, 0.1667, 0.439], ["Si", 0.1667, 0.5, 0.4048], ["Si", 0.3333, 0.8333, 0.4048], ["Si", 0.1667, 1.0, 0.4048], ["Si", 0.3333, 0.3333, 0.4048], ["Si", 0.5, 0.6667, 0.4048], ["Si", 0.5, 0.1667, 0.4048], ["Si", 0.6667, 0.5, 0.4048], ["Si", 0.8333, 0.8333, 0.4048], ["Si", 0.6667, 1.0, 0.4048], ["Si", 0.8333, 0.3333, 0.4048], ["Si", 0.0, 0.6667, 0.4048], ["Si", 0.0, 0.1667, 0.4048], ["C", 0.1667, 0.6667, 0.3933], ["C", 0.3333, 0.0, 0.3933], ["C", 0.1667, 0.1667, 0.3933], ["C", 0.3333, 0.5, 0.3933], ["C", 0.5, 0.8333, 0.3933], ["C", 0.5, 0.3333, 0.3933], ["C", 0.6667, 0.6667, 0.3933], ["C", 0.8333, 0.0, 0.3933], ["C", 0.6667, 0.1667, 0.3933], ["C", 0.8333, 0.5, 0.3933], ["C", 0.0, 0.8333, 0.3933], ["C", 0.0, 0.3333, 0.3933], ["Si", 0.1667, 0.6667, 0.3592], ["Si", 0.3333, 0.0, 0.3592], ["Si", 0.1667, 0.1667, 0.3592], ["Si", 0.3333, 0.5, 0.3592], ["Si", 0.5, 0.8333, 0.3592], ["Si", 0.5, 0.3333, 0.3592], ["Si", 0.6667, 0.6667, 0.3592], ["Si", 0.8333, 0.0, 0.3592], ["Si", 0.6667, 0.1667, 0.3592], ["Si", 0.8333, 0.5, 0.3592], ["Si", 0.0, 0.8333, 0.3592], ["Si", 0.0, 0.3333, 0.3592], ["C", 1.0, 0.5, 0.3479], ["C", 0.1667, 0.8333, 0.3479], ["C", 0.0, 0.0, 0.3479], ["C", 0.1667, 0.3333, 0.3479], ["C", 0.3333, 0.6667, 0.3479], ["C", 0.3333, 0.1667, 0.3479], ["C", 0.5, 0.5, 0.3479], ["C", 0.6667, 0.8333, 0.3479], ["C", 0.5, 1.0, 0.3479], ["C", 0.6667, 0.3333, 0.3479], ["C", 0.8333, 0.6667, 0.3479], ["C", 0.8333, 0.1667, 0.3479], ["Si", 1.0, 0.5, 0.3136], ["Si", 0.1667, 0.8333, 0.3136], ["Si", 0.0, 0.0, 0.3136], ["Si", 0.1667, 0.3333, 0.3136], ["Si", 0.3333, 0.6667, 0.3136], ["Si", 0.3333, 0.1667, 0.3136], ["Si", 0.5, 0.5, 0.3136], ["Si", 0.6667, 0.8333, 0.3136], ["Si", 0.5, 1.0, 0.3136], ["Si", 0.6667, 0.3333, 0.3136], ["Si", 0.8333, 0.6667, 0.3136], ["Si", 0.8333, 0.1667, 0.3136], ["C", 0.1667, 0.6667, 0.3022], ["C", 0.3333, 0.0, 0.3022], ["C", 0.1667, 0.1667, 0.3022], ["C", 0.3333, 0.5, 0.3022], ["C", 0.5, 0.8333, 0.3022], ["C", 0.5, 0.3333, 0.3022], ["C", 0.6667, 0.6667, 0.3022], ["C", 0.8333, 0.0, 0.3022], ["C", 0.6667, 0.1667, 0.3022], ["C", 0.8333, 0.5, 0.3022], ["C", 0.0, 0.8333, 0.3022], ["C", 0.0, 0.3333, 0.3022], ["H", 0.1667, 0.6667, 0.2829], ["H", 0.3333, 0.0, 0.2829], ["H", 0.1667, 0.1667, 0.2829], ["H", 0.3333, 0.5, 0.2829], ["H", 0.5, 0.8333, 0.2829], ["H", 0.5, 0.3333, 0.2829], ["H", 0.6667, 0.6667, 0.2829], ["H", 0.8333, 0.0, 0.2829], ["H", 0.6667, 0.1667, 0.2829], ["H", 0.8333, 0.5, 0.2829], ["H", 0.0, 0.8333, 0.2829], ["H", 0.0, 0.3333, 0.2829], ["Si", 0.9985, 0.4985, 0.9975], ["Si", 0.1616, 0.8331, 0.9985], ["Si", 0.0046, 0.0061, 0.9993], ["Si", 0.1694, 0.3338, 0.9996], ["Si", 0.3365, 0.6651, 0.9987], ["Si", 0.3362, 0.1646, 0.9998], ["Si", 0.5016, 0.5022, 0.9999], ["Si", 0.6691, 0.8339, 0.0001], ["Si", 0.4994, 0.9983, 0.9995], ["Si", 0.665, 0.3288, 0.9999], ["Si", 0.8354, 0.6695, 0.9997], ["Si", 0.8301, 0.1638, 0.0013], ["C", 0.1669, 0.6651, 0.0096], ["C", 0.3329, 0.9976, 0.0111], ["C", 0.1718, 0.1693, 0.0114], ["C", 0.3347, 0.5005, 0.0114], ["C", 0.5004, 0.8323, 0.0111], ["C", 0.5007, 0.3343, 0.0111], ["C", 0.6671, 0.6669, 0.0115], ["C", 0.8342, 0.9997, 0.0118], ["C", 0.6644, 0.1642, 0.0122], ["C", 0.8332, 0.4989, 0.0106], ["C", 0.9997, 0.8359, 0.0116], ["C", 1.0, 0.3328, 0.0106], ["Si", 0.1665, 0.6662, 0.0445], ["Si", 0.3329, 0.9993, 0.0451], ["Si", 0.1677, 0.167, 0.0453], ["Si", 0.3336, 0.5003, 0.0454], ["Si", 0.4998, 0.8331, 0.0452], ["Si", 0.5, 0.3336, 0.0453], ["Si", 0.6668, 0.6668, 0.0454], ["Si", 0.8335, 0.9996, 0.0456], ["Si", 0.666, 0.1661, 0.0458], ["Si", 0.8338, 0.4999, 0.0449], ["Si", 0.0001, 0.8339, 0.0452], ["Si", 0.0002, 0.3338, 0.0451], ["C", 0.1667, 0.5, 0.0569], ["C", 0.3333, 0.8333, 0.0569], ["C", 0.1667, 1.0, 0.0569], ["C", 0.3333, 0.3333, 0.0569], ["C", 0.5, 0.6667, 0.0569], ["C", 0.5, 0.1667, 0.0569], ["C", 0.6667, 0.5, 0.0569], ["C", 0.8333, 0.8333, 0.0569], ["C", 0.6667, 1.0, 0.0569], ["C", 0.8333, 0.3333, 0.0569], ["C", 0.0, 0.6667, 0.0569], ["C", 0.0, 0.1667, 0.0569], ["Si", 0.1667, 0.5, 0.0911], ["Si", 0.3333, 0.8333, 0.0911], ["Si", 0.1667, 1.0, 0.0911], ["Si", 0.3333, 0.3333, 0.0911], ["Si", 0.5, 0.6667, 0.0911], ["Si", 0.5, 0.1667, 0.0911], ["Si", 0.6667, 0.5, 0.0911], ["Si", 0.8333, 0.8333, 0.0911], ["Si", 0.6667, 1.0, 0.0911], ["Si", 0.8333, 0.3333, 0.0911], ["Si", 0.0, 0.6667, 0.0911], ["Si", 0.0, 0.1667, 0.0911], ["C", 0.1667, 0.6667, 0.1025], ["C", 0.3333, 0.0, 0.1025], ["C", 0.1667, 0.1667, 0.1025], ["C", 0.3333, 0.5, 0.1025], ["C", 0.5, 0.8333, 0.1025], ["C", 0.5, 0.3333, 0.1025], ["C", 0.6667, 0.6667, 0.1025], ["C", 0.8333, 0.0, 0.1025], ["C", 0.6667, 0.1667, 0.1025], ["C", 0.8333, 0.5, 0.1025], ["C", 0.0, 0.8333, 0.1025], ["C", 0.0, 0.3333, 0.1025], ["Si", 0.1667, 0.6667, 0.1367], ["Si", 0.3333, 0.0, 0.1367], ["Si", 0.1667, 0.1667, 0.1367], ["Si", 0.3333, 0.5, 0.1367], ["Si", 0.5, 0.8333, 0.1367], ["Si", 0.5, 0.3333, 0.1367], ["Si", 0.6667, 0.6667, 0.1367], ["Si", 0.8333, 0.0, 0.1367], ["Si", 0.6667, 0.1667, 0.1367], ["Si", 0.8333, 0.5, 0.1367], ["Si", 0.0, 0.8333, 0.1367], ["Si", 0.0, 0.3333, 0.1367], ["C", 1.0, 0.5, 0.148], ["C", 0.1667, 0.8333, 0.148], ["C", 0.0, 0.0, 0.148], ["C", 0.1667, 0.3333, 0.148], ["C", 0.3333, 0.6667, 0.148], ["C", 0.3333, 0.1667, 0.148], ["C", 0.5, 0.5, 0.148], ["C", 0.6667, 0.8333, 0.148], ["C", 0.5, 1.0, 0.148], ["C", 0.6667, 0.3333, 0.148], ["C", 0.8333, 0.6667, 0.148], ["C", 0.8333, 0.1667, 0.148], ["Si", 1.0, 0.5, 0.1822], ["Si", 0.1667, 0.8333, 0.1822], ["Si", 0.0, 0.0, 0.1822], ["Si", 0.1667, 0.3333, 0.1822], ["Si", 0.3333, 0.6667, 0.1822], ["Si", 0.3333, 0.1667, 0.1822], ["Si", 0.5, 0.5, 0.1822], ["Si", 0.6667, 0.8333, 0.1822], ["Si", 0.5, 1.0, 0.1822], ["Si", 0.6667, 0.3333, 0.1822], ["Si", 0.8333, 0.6667, 0.1822], ["Si", 0.8333, 0.1667, 0.1822], ["C", 0.1667, 0.6667, 0.1937], ["C", 0.3333, 0.0, 0.1937], ["C", 0.1667, 0.1667, 0.1937], ["C", 0.3333, 0.5, 0.1937], ["C", 0.5, 0.8333, 0.1937], ["C", 0.5, 0.3333, 0.1937], ["C", 0.6667, 0.6667, 0.1937], ["C", 0.8333, 0.0, 0.1937], ["C", 0.6667, 0.1667, 0.1937], ["C", 0.8333, 0.5, 0.1937], ["C", 0.0, 0.8333, 0.1937], ["C", 0.0, 0.3333, 0.1937], ["H", 0.1667, 0.6667, 0.213], ["H", 0.3333, 0.0, 0.213], ["H", 0.1667, 0.1667, 0.213], ["H", 0.3333, 0.5, 0.213], ["H", 0.5, 0.8333, 0.213], ["H", 0.5, 0.3333, 0.213], ["H", 0.6667, 0.6667, 0.213], ["H", 0.8333, 0.0, 0.213], ["H", 0.6667, 0.1667, 0.213], ["H", 0.8333, 0.5, 0.213], ["H", 0.0, 0.8333, 0.213], ["H", 0.0, 0.3333, 0.213], ["O", 0.9864, 0.4861, 0.9678], ["O", 0.8792, 0.9955, 0.6752], ["Ca", 0.8984, 0.8611, 0.9458], ["Ca", 0.1229, 0.4543, 0.549], ["O", 0.1653, 0.289, 0.6921], ["N", 0.0812, 0.7077, 0.5943], ["Ca", 0.934, 0.1606, 0.7106], ["Nb", 0.5563, 0.4677, 0.637], ["Ca", 0.6038, 0.5084, 0.9046], ["Ca", 0.0937, 0.9287, 0.6048], ["Ca", 0.3765, 0.0487, 0.6539], ["O", 0.6027, 0.594, 0.6654], ["Ca", 0.5132, 0.8012, 0.7113], ["O", 0.1444, 0.3105, 0.5792], ["O", 0.4024, 0.5147, 0.9226], ["N", 0.6682, 0.8389, 0.9686], ["O", 0.6526, 0.3102, 0.9707], ["O", 0.8215, 0.2268, 0.6793], ["O", 0.1502, 0.8342, 0.9697], ["Nb", 0.4907, 0.1468, 0.9456], ["O", 0.6363, 0.1281, 0.9255], ["Ca", 0.6424, 0.0252, 0.8292], ["O", 0.3308, 0.1853, 0.5251], ["O", 0.0266, 0.3245, 0.7395], ["Ca", 0.7957, 0.4932, 0.9482], ["Ca", 0.6139, 0.9109, 0.7646], ["Ca", 0.6216, 0.1485, 0.7036], ["O", 0.012, 0.0288, 0.9708], ["O", 0.4175, 0.7, 0.7476], ["O", 0.1278, 0.4863, 0.7989], ["O", 0.3478, 0.5971, 0.6904], ["N", 0.8934, 0.3324, 0.5828], ["O", 0.1759, 0.3401, 0.9703], ["Ca", 0.107, 0.1486, 0.6576], ["Ca", 0.7206, 0.3177, 0.6531], ["Ca", 0.3519, 0.0248, 0.5463], ["O", 0.7939, 0.6333, 0.5683], ["O", 0.3094, 0.6384, 0.5264], ["O", 0.6889, 0.8652, 0.6383], ["Ca", 0.791, 0.1516, 0.8965], ["Nb", 0.6496, 0.4761, 0.5461], ["Ca", 0.4128, 0.3961, 0.6869], ["O", 0.9786, 0.3755, 0.9091], ["O", 0.5102, 0.4997, 0.5271], ["O", 0.6827, 0.0176, 0.7282], ["O", 0.8346, 0.2025, 0.8109], ["Nb", 0.2531, 0.7332, 0.6069], ["N", 0.6819, 0.3559, 0.5263], ["Ca", 0.8331, 0.7834, 0.6549], ["Nb", 0.7345, 0.0335, 0.6596], ["O", 0.5231, 0.0115, 0.5255], ["O", 0.534, 0.3264, 0.9287], ["Ca", 0.9689, 0.3072, 0.7775], ["O", 0.4991, 0.5118, 0.9698], ["O", 0.1259, 0.967, 0.6444], ["O", 0.3552, 0.6646, 0.9689], ["O", 0.0008, 0.9721, 0.527], ["Nb", 0.5147, 0.6609, 0.9451], ["Ca", 0.1537, 0.4442, 0.6648], ["O", 0.2431, 0.0675, 0.5779], ["Ca", 0.1536, 0.1637, 0.5493], ["O", 0.604, 0.3477, 0.5728], ["O", 0.8127, 0.1511, 0.9716], ["N", 0.02, 0.2462, 0.5216], ["Ca", 0.2344, 0.4856, 0.7262], ["Ca", 0.9967, 0.395, 0.8307], ["Ca", 0.4626, 0.1479, 0.5955], ["O", 0.057, 0.2848, 0.629], ["O", 0.9974, 0.5129, 0.5248], ["O", 0.1917, 0.7059, 0.904], ["Ca", 0.4729, 0.8114, 0.5486], ["Ca", 0.3265, 0.3183, 0.9466], ["Nb", 0.6757, 0.9948, 0.9497], ["O", 0.8334, 0.6737, 0.9706], ["O", 0.3545, 0.1654, 0.97], ["O", 0.8627, 0.0254, 0.5857], ["Ca", 0.443, 0.9248, 0.8977], ["O", 0.8179, 0.6594, 0.5247], ["O", 0.5121, 0.826, 0.929], ["O", 0.1858, 0.8404, 0.5255], ["O", 0.8537, 0.5654, 0.9066], ["O", 0.7306, 0.1386, 0.6308], ["O", 0.5382, 0.0162, 0.5736], ["O", 0.2498, 0.6123, 0.6336], ["O", 0.5183, 0.2731, 0.6303], ["Ca", 0.9931, 0.3014, 0.9482], ["O", 0.8366, 0.045, 0.9279], ["O", 0.7688, 0.537, 0.6364], ["O", 0.9944, 0.5163, 0.8627], ["O", 0.618, 0.0266, 0.8694], ["Ca", 0.7135, 0.1981, 0.5515], ["O", 0.6827, 0.6861, 0.9292], ["Ca", 0.631, 0.9523, 0.6043], ["Ca", 0.329, 0.6684, 0.7865], ["Ca", 0.293, 0.4541, 0.6089], ["Nb", 0.965, 0.2269, 0.5971], ["O", 0.5155, 0.2463, 0.6809], ["Ca", 0.8218, 0.846, 0.5515], ["Nb", 0.0121, 0.5504, 0.8954], ["O", 0.5158, 0.8674, 0.8], ["O", 0.3404, 0.67, 0.5837], ["O", 0.6611, 0.8353, 0.5268], ["O", 0.3717, 0.9262, 0.6186], ["O", 0.3462, 0.0119, 0.9257], ["O", 0.5364, 0.558, 0.611], ["Ca", 0.4685, 0.7096, 0.6557], ["Ca", 0.273, 0.786, 0.9456], ["N", 0.5522, 0.9511, 0.6746], ["Ca", 0.009, 0.6873, 0.5482], ["Ca", 0.8266, 0.5053, 0.597], ["N", 0.509, 0.0065, 0.9682], ["O", 0.3473, 0.3891, 0.6472]]}, "structure_after_r2scan": {"lattice_angstrom": [[9.228, 5.328, 0.0], [-9.228, 5.328, 0.0], [0.0, 0.0, 55.264]], "sites_fractional": [["Si", 0.9994, 0.5045, 0.495], ["Si", 0.17, 0.8331, 0.4959], ["Si", 0.9997, 0.9921, 0.4972], ["Si", 0.1428, 0.3186, 0.4952], ["Si", 0.3279, 0.6612, 0.4964], ["Si", 0.3335, 0.171, 0.4961], ["Si", 0.4975, 0.4983, 0.4964], ["Si", 0.6652, 0.8358, 0.4971], ["Si", 0.506, 0.0031, 0.4965], ["Si", 0.6713, 0.3365, 0.4955], ["Si", 0.8284, 0.6644, 0.4951], ["Si", 0.8684, 0.1815, 0.4968], ["C", 0.168, 0.668, 0.4841], ["C", 0.3373, 0.0039, 0.4853], ["C", 0.1633, 0.162, 0.4847], ["C", 0.3267, 0.4919, 0.4862], ["C", 0.4979, 0.8318, 0.4854], ["C", 0.5018, 0.3347, 0.4847], ["C", 0.6627, 0.6678, 0.4849], ["C", 0.8367, 1.0, 0.4858], ["C", 0.6781, 0.1697, 0.4866], ["C", 0.8328, 0.5021, 0.4838], ["C", 0.9999, 0.8292, 0.4848], ["C", 0.0016, 0.345, 0.4811], ["Si", 0.1668, 0.6668, 0.4503], ["Si", 0.334, 0.0005, 0.4507], ["Si", 0.1659, 0.1655, 0.4505], ["Si", 0.3313, 0.4976, 0.4509], ["Si", 0.4993, 0.8328, 0.4508], ["Si", 0.5003, 0.3337, 0.4504], ["Si", 0.6656, 0.6668, 0.4505], ["Si", 0.8337, 0.0002, 0.4509], ["Si", 0.6702, 0.1674, 0.4511], ["Si", 0.8334, 0.5003, 0.45], ["Si", 0.0, 0.8326, 0.4505], ["Si", 0.9998, 0.3354, 0.4487], ["C", 0.1667, 0.5, 0.439], ["C", 0.3333, 0.8333, 0.439], ["C", 0.1667, 1.0, 0.439], ["C", 0.3333, 0.3333, 0.439], ["C", 0.5, 0.6667, 0.439], ["C", 0.5, 0.1667, 0.439], ["C", 0.6667, 0.5, 0.439], ["C", 0.8333, 0.8333, 0.439], ["C", 0.6667, 1.0, 0.439], ["C", 0.8333, 0.3333, 0.439], ["C", 0.0, 0.6667, 0.439], ["C", 0.0, 0.1667, 0.439], ["Si", 0.1667, 0.5, 0.4048], ["Si", 0.3333, 0.8333, 0.4048], ["Si", 0.1667, 1.0, 0.4048], ["Si", 0.3333, 0.3333, 0.4048], ["Si", 0.5, 0.6667, 0.4048], ["Si", 0.5, 0.1667, 0.4048], ["Si", 0.6667, 0.5, 0.4048], ["Si", 0.8333, 0.8333, 0.4048], ["Si", 0.6667, 1.0, 0.4048], ["Si", 0.8333, 0.3333, 0.4048], ["Si", 0.0, 0.6667, 0.4048], ["Si", 0.0, 0.1667, 0.4048], ["C", 0.1667, 0.6667, 0.3933], ["C", 0.3333, 0.0, 0.3933], ["C", 0.1667, 0.1667, 0.3933], ["C", 0.3333, 0.5, 0.3933], ["C", 0.5, 0.8333, 0.3933], ["C", 0.5, 0.3333, 0.3933], ["C", 0.6667, 0.6667, 0.3933], ["C", 0.8333, 0.0, 0.3933], ["C", 0.6667, 0.1667, 0.3933], ["C", 0.8333, 0.5, 0.3933], ["C", 0.0, 0.8333, 0.3933], ["C", 0.0, 0.3333, 0.3933], ["Si", 0.1667, 0.6667, 0.3592], ["Si", 0.3333, 0.0, 0.3592], ["Si", 0.1667, 0.1667, 0.3592], ["Si", 0.3333, 0.5, 0.3592], ["Si", 0.5, 0.8333, 0.3592], ["Si", 0.5, 0.3333, 0.3592], ["Si", 0.6667, 0.6667, 0.3592], ["Si", 0.8333, 0.0, 0.3592], ["Si", 0.6667, 0.1667, 0.3592], ["Si", 0.8333, 0.5, 0.3592], ["Si", 0.0, 0.8333, 0.3592], ["Si", 0.0, 0.3333, 0.3592], ["C", 1.0, 0.5, 0.3479], ["C", 0.1667, 0.8333, 0.3479], ["C", 0.0, 0.0, 0.3479], ["C", 0.1667, 0.3333, 0.3479], ["C", 0.3333, 0.6667, 0.3479], ["C", 0.3333, 0.1667, 0.3479], ["C", 0.5, 0.5, 0.3479], ["C", 0.6667, 0.8333, 0.3479], ["C", 0.5, 1.0, 0.3479], ["C", 0.6667, 0.3333, 0.3479], ["C", 0.8333, 0.6667, 0.3479], ["C", 0.8333, 0.1667, 0.3479], ["Si", 1.0, 0.5, 0.3136], ["Si", 0.1667, 0.8333, 0.3136], ["Si", 0.0, 0.0, 0.3136], ["Si", 0.1667, 0.3333, 0.3136], ["Si", 0.3333, 0.6667, 0.3136], ["Si", 0.3333, 0.1667, 0.3136], ["Si", 0.5, 0.5, 0.3136], ["Si", 0.6667, 0.8333, 0.3136], ["Si", 0.5, 1.0, 0.3136], ["Si", 0.6667, 0.3333, 0.3136], ["Si", 0.8333, 0.6667, 0.3136], ["Si", 0.8333, 0.1667, 0.3136], ["C", 0.1667, 0.6667, 0.3022], ["C", 0.3333, 0.0, 0.3022], ["C", 0.1667, 0.1667, 0.3022], ["C", 0.3333, 0.5, 0.3022], ["C", 0.5, 0.8333, 0.3022], ["C", 0.5, 0.3333, 0.3022], ["C", 0.6667, 0.6667, 0.3022], ["C", 0.8333, 0.0, 0.3022], ["C", 0.6667, 0.1667, 0.3022], ["C", 0.8333, 0.5, 0.3022], ["C", 0.0, 0.8333, 0.3022], ["C", 0.0, 0.3333, 0.3022], ["H", 0.1667, 0.6667, 0.2829], ["H", 0.3333, 0.0, 0.2829], ["H", 0.1667, 0.1667, 0.2829], ["H", 0.3333, 0.5, 0.2829], ["H", 0.5, 0.8333, 0.2829], ["H", 0.5, 0.3333, 0.2829], ["H", 0.6667, 0.6667, 0.2829], ["H", 0.8333, 0.0, 0.2829], ["H", 0.6667, 0.1667, 0.2829], ["H", 0.8333, 0.5, 0.2829], ["H", 0.0, 0.8333, 0.2829], ["H", 0.0, 0.3333, 0.2829], ["Si", 0.9977, 0.4983, 0.9977], ["Si", 0.1615, 0.8331, 0.9988], ["Si", 0.0039, 0.0058, 0.9994], ["Si", 0.1681, 0.3335, 0.9998], ["Si", 0.3356, 0.6648, 0.9991], ["Si", 0.3349, 0.1641, 0.0001], ["Si", 0.5003, 0.5013, 0.0002], ["Si", 0.6676, 0.8332, 0.0002], ["Si", 0.4991, 0.9984, 0.9998], ["Si", 0.6639, 0.3284, 1.0], ["Si", 0.8343, 0.6692, 0.9998], ["Si", 0.829, 0.1629, 0.0015], ["C", 0.1659, 0.6645, 0.0097], ["C", 0.3317, 0.997, 0.0111], ["C", 0.1705, 0.1685, 0.0114], ["C", 0.3333, 0.4997, 0.0115], ["C", 0.4993, 0.8319, 0.0112], ["C", 0.4996, 0.3335, 0.0111], ["C", 0.6661, 0.6662, 0.0115], ["C", 0.8332, 0.9989, 0.0118], ["C", 0.664, 0.1642, 0.0122], ["C", 0.8322, 0.4984, 0.0105], ["C", 0.9986, 0.8351, 0.0115], ["C", 0.9985, 0.3319, 0.0106], ["Si", 0.1666, 0.6663, 0.0446], ["Si", 0.3331, 0.9994, 0.0452], ["Si", 0.1678, 0.1671, 0.0453], ["Si", 0.3335, 0.5002, 0.0454], ["Si", 0.4999, 0.8333, 0.0453], ["Si", 0.5, 0.3337, 0.0453], ["Si", 0.6668, 0.6669, 0.0455], ["Si", 0.8335, 0.9995, 0.0456], ["Si", 0.6661, 0.1662, 0.0458], ["Si", 0.8336, 0.4999, 0.0449], ["Si", 0.0001, 0.8341, 0.0452], ["Si", 0.0, 0.3337, 0.0451], ["C", 0.1667, 0.5, 0.0569], ["C", 0.3333, 0.8333, 0.0569], ["C", 0.1667, 1.0, 0.0569], ["C", 0.3333, 0.3333, 0.0569], ["C", 0.5, 0.6667, 0.0569], ["C", 0.5, 0.1667, 0.0569], ["C", 0.6667, 0.5, 0.0569], ["C", 0.8333, 0.8333, 0.0569], ["C", 0.6667, 1.0, 0.0569], ["C", 0.8333, 0.3333, 0.0569], ["C", 0.0, 0.6667, 0.0569], ["C", 0.0, 0.1667, 0.0569], ["Si", 0.1667, 0.5, 0.0911], ["Si", 0.3333, 0.8333, 0.0911], ["Si", 0.1667, 1.0, 0.0911], ["Si", 0.3333, 0.3333, 0.0911], ["Si", 0.5, 0.6667, 0.0911], ["Si", 0.5, 0.1667, 0.0911], ["Si", 0.6667, 0.5, 0.0911], ["Si", 0.8333, 0.8333, 0.0911], ["Si", 0.6667, 1.0, 0.0911], ["Si", 0.8333, 0.3333, 0.0911], ["Si", 0.0, 0.6667, 0.0911], ["Si", 0.0, 0.1667, 0.0911], ["C", 0.1667, 0.6667, 0.1025], ["C", 0.3333, 0.0, 0.1025], ["C", 0.1667, 0.1667, 0.1025], ["C", 0.3333, 0.5, 0.1025], ["C", 0.5, 0.8333, 0.1025], ["C", 0.5, 0.3333, 0.1025], ["C", 0.6667, 0.6667, 0.1025], ["C", 0.8333, 0.0, 0.1025], ["C", 0.6667, 0.1667, 0.1025], ["C", 0.8333, 0.5, 0.1025], ["C", 0.0, 0.8333, 0.1025], ["C", 0.0, 0.3333, 0.1025], ["Si", 0.1667, 0.6667, 0.1367], ["Si", 0.3333, 0.0, 0.1367], ["Si", 0.1667, 0.1667, 0.1367], ["Si", 0.3333, 0.5, 0.1367], ["Si", 0.5, 0.8333, 0.1367], ["Si", 0.5, 0.3333, 0.1367], ["Si", 0.6667, 0.6667, 0.1367], ["Si", 0.8333, 0.0, 0.1367], ["Si", 0.6667, 0.1667, 0.1367], ["Si", 0.8333, 0.5, 0.1367], ["Si", 0.0, 0.8333, 0.1367], ["Si", 0.0, 0.3333, 0.1367], ["C", 1.0, 0.5, 0.148], ["C", 0.1667, 0.8333, 0.148], ["C", 0.0, 0.0, 0.148], ["C", 0.1667, 0.3333, 0.148], ["C", 0.3333, 0.6667, 0.148], ["C", 0.3333, 0.1667, 0.148], ["C", 0.5, 0.5, 0.148], ["C", 0.6667, 0.8333, 0.148], ["C", 0.5, 1.0, 0.148], ["C", 0.6667, 0.3333, 0.148], ["C", 0.8333, 0.6667, 0.148], ["C", 0.8333, 0.1667, 0.148], ["Si", 1.0, 0.5, 0.1822], ["Si", 0.1667, 0.8333, 0.1822], ["Si", 0.0, 0.0, 0.1822], ["Si", 0.1667, 0.3333, 0.1822], ["Si", 0.3333, 0.6667, 0.1822], ["Si", 0.3333, 0.1667, 0.1822], ["Si", 0.5, 0.5, 0.1822], ["Si", 0.6667, 0.8333, 0.1822], ["Si", 0.5, 1.0, 0.1822], ["Si", 0.6667, 0.3333, 0.1822], ["Si", 0.8333, 0.6667, 0.1822], ["Si", 0.8333, 0.1667, 0.1822], ["C", 0.1667, 0.6667, 0.1937], ["C", 0.3333, 0.0, 0.1937], ["C", 0.1667, 0.1667, 0.1937], ["C", 0.3333, 0.5, 0.1937], ["C", 0.5, 0.8333, 0.1937], ["C", 0.5, 0.3333, 0.1937], ["C", 0.6667, 0.6667, 0.1937], ["C", 0.8333, 0.0, 0.1937], ["C", 0.6667, 0.1667, 0.1937], ["C", 0.8333, 0.5, 0.1937], ["C", 0.0, 0.8333, 0.1937], ["C", 0.0, 0.3333, 0.1937], ["H", 0.1667, 0.6667, 0.213], ["H", 0.3333, 0.0, 0.213], ["H", 0.1667, 0.1667, 0.213], ["H", 0.3333, 0.5, 0.213], ["H", 0.5, 0.8333, 0.213], ["H", 0.5, 0.3333, 0.213], ["H", 0.6667, 0.6667, 0.213], ["H", 0.8333, 0.0, 0.213], ["H", 0.6667, 0.1667, 0.213], ["H", 0.8333, 0.5, 0.213], ["H", 0.0, 0.8333, 0.213], ["H", 0.0, 0.3333, 0.213], ["O", 0.9855, 0.4861, 0.9679], ["O", 0.8322, 0.9723, 0.6775], ["Ca", 0.8922, 0.8596, 0.9461], ["Ca", 0.1382, 0.4603, 0.5457], ["O", 0.1305, 0.2632, 0.692], ["N", 0.0572, 0.6736, 0.5925], ["Ca", 0.8972, 0.1377, 0.7113], ["Nb", 0.533, 0.456, 0.6362], ["Ca", 0.5972, 0.5045, 0.9052], ["Ca", 0.06, 0.8997, 0.6038], ["Ca", 0.3869, 0.0357, 0.6541], ["O", 0.5795, 0.5745, 0.6657], ["Ca", 0.4848, 0.7709, 0.7137], ["O", 0.1291, 0.3143, 0.578], ["O", 0.3981, 0.5116, 0.923], ["N", 0.6665, 0.8377, 0.9686], ["O", 0.6508, 0.3087, 0.9706], ["O", 0.7709, 0.1981, 0.6836], ["O", 0.1495, 0.8327, 0.97], ["Nb", 0.4859, 0.1437, 0.9461], ["O", 0.6306, 0.1245, 0.9254], ["Ca", 0.5967, 0.0076, 0.8295], ["O", 0.329, 0.1822, 0.5255], ["O", 0.9881, 0.308, 0.7391], ["Ca", 0.794, 0.4926, 0.9485], ["Ca", 0.5707, 0.8817, 0.7675], ["Ca", 0.5756, 0.1192, 0.7085], ["O", 0.0106, 0.0277, 0.9707], ["O", 0.3731, 0.6758, 0.7496], ["O", 0.0562, 0.4733, 0.7963], ["O", 0.3236, 0.5707, 0.692], ["N", 0.8248, 0.2499, 0.5904], ["O", 0.1733, 0.3397, 0.9705], ["Ca", 0.0567, 0.1078, 0.6589], ["Ca", 0.6899, 0.3137, 0.6588], ["Ca", 0.3326, 0.0116, 0.5463], ["O", 0.7837, 0.6182, 0.569], ["O", 0.3147, 0.6435, 0.5259], ["O", 0.6468, 0.8587, 0.6393], ["Ca", 0.7835, 0.1475, 0.8969], ["Nb", 0.6404, 0.4683, 0.5459], ["Ca", 0.3812, 0.373, 0.6864], ["O", 0.9732, 0.3717, 0.9091], ["O", 0.5044, 0.4966, 0.5272], ["O", 0.6477, 0.9927, 0.7322], ["O", 0.7776, 0.1824, 0.8086], ["Nb", 0.2331, 0.7235, 0.6058], ["N", 0.6805, 0.3538, 0.5267], ["Ca", 0.801, 0.7727, 0.6529], ["Nb", 0.6798, 0.0077, 0.6637], ["O", 0.5132, 0.0075, 0.5262], ["O", 0.5278, 0.3227, 0.9291], ["Ca", 0.8982, 0.2948, 0.7745], ["O", 0.4971, 0.5103, 0.9701], ["O", 0.0324, 0.915, 0.6429], ["O", 0.3535, 0.6638, 0.9692], ["O", 0.9952, 0.9687, 0.5268], ["Nb", 0.5107, 0.658, 0.9457], ["Ca", 0.1351, 0.4204, 0.6628], ["O", 0.2152, 0.054, 0.5776], ["Ca", 0.1452, 0.1603, 0.5478], ["O", 0.5878, 0.3336, 0.5728], ["O", 0.8096, 0.1479, 0.9716], ["N", 0.0202, 0.2456, 0.5213], ["Ca", 0.1995, 0.4604, 0.7265], ["Ca", 0.9357, 0.3792, 0.8288], ["Ca", 0.4296, 0.1396, 0.5958], ["O", 0.0227, 0.2462, 0.6302], ["O", 0.9958, 0.5064, 0.5247], ["O", 0.1818, 0.7002, 0.9036], ["Ca", 0.4712, 0.8097, 0.5489], ["Ca", 0.3222, 0.316, 0.9472], ["Nb", 0.6714, 0.9921, 0.9499], ["O", 0.8315, 0.6727, 0.9707], ["O", 0.3518, 0.1634, 0.9702], ["O", 0.8687, 0.9957, 0.5888], ["Ca", 0.4361, 0.9212, 0.8986], ["O", 0.8106, 0.6539, 0.5249], ["O", 0.5062, 0.8225, 0.9292], ["O", 0.1749, 0.8305, 0.5255], ["O", 0.8469, 0.5594, 0.9063], ["O", 0.6318, 0.1086, 0.6392], ["O", 0.5069, 0.0014, 0.5754], ["O", 0.2254, 0.601, 0.6326], ["O", 0.4762, 0.2569, 0.6323], ["Ca", 0.9901, 0.3003, 0.9486], ["O", 0.8316, 0.0422, 0.9275], ["O", 0.7405, 0.5152, 0.6358], ["O", 0.9806, 0.5054, 0.8621], ["O", 0.6064, 0.0258, 0.8693], ["Ca", 0.6848, 0.1844, 0.552], ["O", 0.6784, 0.6824, 0.9295], ["Ca", 0.6345, 0.9849, 0.6053], ["Ca", 0.2664, 0.6524, 0.7868], ["Ca", 0.283, 0.4587, 0.6068], ["Nb", 0.9594, 0.1979, 0.597], ["O", 0.4855, 0.2234, 0.6837], ["Ca", 0.8174, 0.8351, 0.5508], ["Nb", 0.0035, 0.5436, 0.8949], ["O", 0.4605, 0.8419, 0.8014], ["O", 0.3292, 0.6651, 0.5834], ["O", 0.6607, 0.8385, 0.527], ["O", 0.311, 0.9147, 0.6184], ["O", 0.3408, 0.0072, 0.9261], ["O", 0.5197, 0.5463, 0.6096], ["Ca", 0.4358, 0.6807, 0.6567], ["Ca", 0.2657, 0.7789, 0.9459], ["N", 0.5033, 0.9152, 0.6799], ["Ca", 0.998, 0.6746, 0.5475], ["Ca", 0.8042, 0.4768, 0.5972], ["N", 0.5069, 0.0044, 0.9683], ["O", 0.3258, 0.3993, 0.6469]]}, "definitions": "The barrier for holes is the channel's valence edge less the insulator's, and that for electrons is the insulator's conduction edge less the channel's. By our own rule, the glass's valence edge passes over one filled level for every 20 anions, which in oxides usually puts it 0.2 to 0.7 eV under the highest, and with nitrogen can put it further. Its conduction edge passes over up to as many empty levels that are spread over fewer than ten atoms.", "run_times": ["r²SCAN and HSE06 on the channel's crystal (8 atoms): 8 s on 16 vCPUs (Intel Xeon).", "melt, quench and vibrations of the glass with PET-MAD, 6 runs (112 atoms): 1,343 to 2,165 s each on 4 vCPUs (AMD EPYC, Intel Xeon).", "r²SCAN relaxation of the glass in the DFT code, 6 runs (112 atoms): 249 to 1,914 s each on 16 vCPUs (AMD EPYC, Intel Xeon).", "levels of the glass in the DFT code, once with HSE06 and twice with dielectric-dependent PBE0, 6 runs (112 atoms): 320 to 601 s each on 16 vCPUs (AMD EPYC, Intel Xeon).", "melt and quench of the insulator on the channel with PET-MAD, 10 runs (280 atoms): 1,275 to 2,240 s each on 16 vCPUs (AMD EPYC).", "r²SCAN relaxation of the stack in the DFT code, 10 runs (376 atoms): 302 to 714 s each on 16 vCPUs (AMD EPYC, Intel Xeon)."]}